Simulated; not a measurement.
{"formula": "InGeSe", "space_group": "R-3m", "property": "point defect", "of": {"defect": "In vacancy"}, "method": {"name": "r²SCAN+rVV10 supercell at one k-point, searched from several starting structures in PBEsol, corrected for its size, and set against HSE06's band edges", "program": "VASP 6.6.1, with our DFT code for the band edges and the permittivity, and pydefect 0.10.1 for the correction", "known_error": "This sort of defect wasn't checked systematically, but donors' levels deeper than 0.1 eV were 0.4 eV from measured ones on average, and anion vacancies' 0.6 eV; formation energies were 0.5 eV off for Schottky and Frenkel pairs, nearly all in halides, and a like calculation of neutral oxygen vacancies was 0.8 eV off."}, "notes": ["Two or more of the vacancy's holes can bond the anions around it in many ways, and the search began from few of those. In our tests on cations' vacancies a wider one lowered some states by over 1 eV, and changed the stable charges of 25 of 38, mostly by adding a positive one low in the gap. So at the charges that hold that many holes the energy may be too high, and a stable charge or a level may be missing or wrong."], "caution": "Some of these results are doubtful; see the notes after them.", "values": {"host_band_gap_eV": 0.75, "stable_charges": [0, -1], "further_charges_may_be_stable": true, "transition_levels": [{"charges": "0/-1", "above_valence_band_eV": 0.02, "below_conduction_band_eV": 0.72, "kind": "shallow acceptor"}], "formation_energy_with_fermi_level_at_valence_band_top_eV": {"0": 2.38, "-1": 2.4, "-2": 3.3, "-3": 4.11}, "formation_energy_with_fermi_level_in_mid_gap_eV": 2.03, "growth_for_these_energies": {"favours_the_defect": "most", "chemical_potentials_from_elements_at_0_K_eV": {"In": -0.58}, "in_equilibrium_with": ["the phases into which the crystal would decompose, in its place", "solid InSe from the Materials Project", "solid In₂Se₃ from the Materials Project"]}, "opposite_growth": {"chemical_potentials_from_elements_at_0_K_eV": {"In": 0.0}, "in_equilibrium_with": ["the phases into which the crystal would decompose, in its place", "elemental In"], "adds_to_formation_energy_eV": 0.58}}, "structure": {"cell": {"a": 4.016, "c": 35.146}, "sites": [["In", "6c", 0, 0, 0.2529], ["Ge", "6c", 0, 0, 0.1784], ["Se", "6c", 0, 0, 0.3779]], "relaxed_in": "r²SCAN+rVV10", "starting_structure": "a calculated one from the Alexandria database"}, "ground_state": {"method": "r²SCAN+rVV10", "program": "our DFT code", "energy_above_hull_meV_per_atom": 6, "magnetic_order": "none"}, "notes_on_the_results": {"notes": ["Charges from +3 to −3 were calculated, in a supercell of 48 atoms whose images lie 10.6 Å apart. There, at one mean-value k-point, away from Γ, VASP relaxed 22 defect structures with PBEsol, and then, with r²SCAN+rVV10, the best at each charge that the defect held. A relaxation stops, often at its first step in the second functional, once it is predicted to gain under 4 meV more in the first or 8 meV in the second, and that gain is counted. One that runs out of steps may have up to 50 meV left. The size correction (after Kumagai and Oba) uses a static permittivity of 8.6 to 12.0 by axis, from our DFT code's perturbation theory with r²SCAN. That functional gives this crystal a direct gap of only 0.43 eV, so the permittivity is a rough one, from a coarse k-mesh that avoids the points of high symmetry.", "Aligned by the mean electrostatic potential, HSE06's valence-band top lies 0.15 eV below r²SCAN+rVV10's, and its conduction-band bottom 0.19 eV above r²SCAN+rVV10's, whose gap is 0.41 eV with the supercell's settings. Unless it is said below, a deep level stays put while those edges move, so its depth changes by that edge's shift.", "The level (0/−1) is shallow: no deeper state of its hole was found by a search that began in PBEsol, and a hydrogen-like model with a calculated band mass of 0.2 free-electron masses binds it by roughly 0.023 eV.", "At a charge of −1, one Se atom nearby moves 1.6 Å towards the site, and then has 1 Ge at 2.57 Å and 2 In at 2.74 Å.", "At a charge of −3 it or the atoms near it can rearrange, but the best such structure that was found misses being stable by 0.22 eV where it comes nearest: its nearest Ge (at first 2.62 Å away) moves about 0.55 Å inwards, and its 3 nearest Se (at first 2.64 Å away) move about 0.15 Å inwards.", "These energies put the crystal 6 meV per atom above its competing phases of other formulas, which is within the functional's error, so it is taken as level with them, which narrows the chemical potentials' range or fixes them.", "The size correction reaches 2.1 eV, so the energy at a charge of −3 is less sure. Only the nearest neighbours are listed, so longer bonds may be left out.", "The remaining notes are on the crystal's structure and ground state.", "In r²SCAN+rVV10, a gap as narrow as this crystal's is often half the real one, or less."]}, "run_times": {"this_property": ["Our DFT code, r²SCAN single point, 2 runs (6 atoms): 4 s (100 k-points) and 13 s (338 k-points) on 4 vCPUs.", "Our DFT code, r²SCAN single point with band energies, 3 runs (6 atoms): from 6 s (98 k-points, bands at 4 k-points) to 8 s (169 k-points, bands at 88 k-points) on 4 vCPUs, summing to 21 s.", "Our DFT code, HSE06 single point (6 atoms, 98 k-points): 21 s on 16 vCPUs (AMD EPYC).", "Our DFT code, r²SCAN DFPT permittivity and Born charges with their ground state (6 atoms, 64 k-points): 5.1 min on 4 vCPUs (AMD EPYC).", "Our DFT code, r²SCAN DFPT Γ-point phonons with their ground state (6 atoms, 64 k-points): 9.5 min on 4 vCPUs (AMD EPYC).", "pydefect, finite-size charge corrections, 23 runs: 2 to 3 s each on 4 vCPUs (Intel Xeon), summing to 48 s.", "Its runs, timed or not, include those on the perfect crystal, and any on an element, but not those behind its hull of competing phases."]}}